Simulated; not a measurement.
{"formula": "Ca2Ge7O16", "space_group": "P-4b2", "property": "point defect", "of": {"defect": "interstitial Ge"}, "method": {"name": "HSE06 supercell at one k-point, with the atoms relaxed from where r²SCAN left them after a search in PBEsol, and corrected for its size, with r²SCAN's changes of energy in a larger supercell of 200 atoms", "program": "VASP 6.6.1, with our DFT code for the band gap and the permittivities, and pydefect 0.10.1 for the correction", "known_error": "This sort of defect wasn't checked systematically, but donors' levels deeper than 0.1 eV were 0.3 eV from measured ones on average, and anion vacancies' 0.5 eV; those tests had no larger supercell and no relaxation in the hybrid."}, "notes": ["Charges from +4 to 0 were calculated, in a supercell of 100 atoms whose images lie 9.3 Å apart. There, at one mean-value k-point, away from Γ, VASP relaxed 52 defect structures with PBEsol, and then, with r²SCAN, the best at each charge that the defect held. A relaxation stops, often at its first step in the second functional, once it is predicted to gain under 4 meV more in the first or 8 meV in the second, and that gain is counted. One that runs out of steps may have up to 50 meV left. The size correction (after Kumagai and Oba) uses a static permittivity of 9.4 to 9.6 by axis.", "Each charge's spin was chosen at a k-point that splits degenerate levels, and in PBEsol unless another came close there, so a higher one may be the true one. Only its likeliest places were calculated, so a lower one may have been missed. Only the nearest neighbours are listed, so longer bonds may be left out.", "The remaining notes are on the crystal's structure and ground state.", "The gap in r²SCAN is typically 20 to 30% too narrow, by our tests."], "caution": "Some of these results are doubtful; see the notes after them.", "structure": {"cell": {"a": 11.372, "c": 4.651}, "sites": [["Ca", "4g", 0.1648, 0.6648, 0], ["Ge", "2d", 0, 0.5, 0.5], ["Ge", "4g", 0.3664, 0.8664, 0], ["Ge", "8i", 0.0666, 0.1875, 0.4904], ["O", "8i", 0.001, 0.3833, 0.2519], ["O", "8i", 0.0279, 0.2806, 0.7759], ["O", "8i", 0.0678, 0.8598, 0.3387], ["O", "8i", 0.1698, 0.2343, 0.2311]], "relaxed_in": "r²SCAN", "starting_structure": "a measured one from the Crystallography Open Database"}, "values": {"host_band_gap_eV": 5.1, "stable_charges": [4, 2, 0], "further_charges_may_be_stable": true, "transition_levels": [{"charges": "+4/+2", "above_valence_band_eV": 2.01, "below_conduction_band_eV": 3.09}, {"charges": "+2/0", "above_valence_band_eV": 3.7, "below_conduction_band_eV": 1.41}]}, "ground_state": {"method": "r²SCAN", "program": "our DFT code", "energy_above_hull_meV_per_atom": 2, "magnetic_order": "none"}, "notes_on_the_results": {"notes": ["VASP then relaxed the perfect cell and five of the defect's structures in HSE06, on the same lattice. The perfect cell's atoms moved by up to 0.02 Å, which gained 0.05 eV, and the defect's structures were given the same moves beforehand. The valence-band top is the perfect cell's highest level, moved by r²SCAN's step from its k-point to the true top. The gap of 5.10 eV is HSE06's by our DFT code on r²SCAN's structure, plus the 0.05 eV by which relaxing widened it at the cell's k-point.", "With r²SCAN, VASP also relaxed the states that are stable or nearly so in a larger supercell, of 200 atoms whose images lie 14.7 Å apart, and corrected them likewise. That changed their energies by −0.21 eV at +4, −0.12 eV at +3, −0.03 eV at +2, −0.02 eV at +1 and −0.01 eV at 0. HSE06 wasn't run in that cell, and its energies at those charges are given the same changes.", "As the Fermi level rises through the gap, the defect's charge goes from +4 to +2, then 0. (+4/+2) lies 2.01 eV above the valence-band top and 3.09 eV below the conduction-band bottom. It takes more than one electron at once (negative U), and there the charge +3 lies 1.30 eV higher. (+2/0) lies 3.70 eV above the valence-band top and 1.41 eV below the conduction-band bottom. It takes more than one electron at once (negative U), and there the charge +1 lies 0.23 eV higher. No negative state was found to be stable in the gap.", "Counting from the valence-band top, the study from r²SCAN's energies, in HSE06's gap of 5.05 eV on r²SCAN's structure, has (+4/+2) at 1.89 eV; (+2/0) at 3.68 eV.", "At a charge of +2, it has 4 O at 2.27 Å. At a charge of 0, it has 1 O at 1.88 Å. At a charge of +4, it has 4 O at 1.81 Å.", "The defect's own relaxation in HSE06 gained 0.05 eV at +4, 0.03 eV at +3, 0.01 eV at +2, 0.04 eV at +1 and 0.03 eV at 0.", "The following capture's numbers are only for information, and aren't settled, since one of its two states isn't counted as stable. At a charge of 0 the defect can capture a hole from the valence-band top, which frees 3.47 eV. The atoms then move, by 7.3 amu^½ Å in mass-weighted distance, and give 1.56 eV to phonons, so the emission peaks at 1.91 eV. Of that relaxation, 0.38 eV is the correction for the cell's size, mostly for the ions' polarisation beyond it. The motion and its forces are only those within the cell. By the forces that set off that motion, the phonons' mean energy is 51 meV, and so the Huang–Rhys factor is 31. That makes the band 0.66 eV wide at half its height in the cold, and 0.76 eV at 300 K. The two states' parabolas cross 0.58 eV up, which is the classical barrier to capture without light. Any error in HSE06's gap passes into these energies. This capture is at the level (+1/0), 3.47 eV above the valence-band top and 1.64 eV below the conduction-band bottom. That isn't among the levels above, since the state at a charge of +1 misses being stable by 0.23 eV where it comes nearest. In that state, with one unpaired electron and 53% of the atoms' spin on one Ge, it has 2 O at 2.08 to 2.10 Å.", "At a charge of +4 at least one starting structure didn't settle, or rearranged the whole cell, and is left out. No run was made at a negative charge, since the search stops where PBEsol shows no level of the defect's own for more electrons, so such a state isn't ruled out.", "HSE06 often makes so wide a gap too narrow, by a few tenths of an eV or, in the widest, by over 2 eV, so levels may lie further from one edge or both than is given, and one just inside the true gap may be missed."]}, "run_times": {"this_property": ["Our DFT code, r²SCAN single point (50 atoms, 16 k-points): 20 s on 4 vCPUs (AMD EPYC).", "Our DFT code, HSE06 single point with band energies (50 atoms, 8 k-points, bands at 3 k-points): 2.9 min on 16 vCPUs (AMD EPYC).", "Our DFT code, r²SCAN single point with band energies (50 atoms, 32 k-points, bands at 4 k-points): 15 s on 16 vCPUs (AMD EPYC).", "Our DFT code, r²SCAN DFPT Γ-point phonons, permittivity and Born charges with their ground state (50 atoms, 16 k-points, further k-points of its own for the field's response): 3.5 min on 16 vCPUs (AMD EPYC).", "pydefect, finite-size charge corrections, 48 runs: 2 to 5 s each on 4 vCPUs, summing to 2.5 min.", "Its runs, timed or not, include those on the perfect crystal, and the semilocal search for the defect's structures."]}}